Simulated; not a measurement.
{"formula": "ZnAu2F8", "space_group": "P2_1/c", "property": "point defect", "of": {"defect": "interstitial Au"}, "method": {"name": "DD-RSH-CAM supercell at one k-point, with the atoms held where r²SCAN left them after a search in PBEsol, and corrected for its size", "program": "VASP 6.6.1, with our DFT code for the band gap and the permittivities, and pydefect 0.10.1 for the correction"}, "notes": ["Charges from +3 to −1 were calculated, in a supercell of 88 atoms whose images lie 11.0 Å apart. There, at one mean-value k-point, away from Γ, VASP relaxed 14 defect structures with PBEsol, and then, with r²SCAN, the best at each charge that the defect held. A relaxation stops, often at its first step in the second functional, once it is predicted to gain under 4 meV more in the first or 8 meV in the second, and that gain is counted. One that runs out of steps may have up to 50 meV left. The size correction (after Kumagai and Oba) uses a static permittivity of 4.1 to 6.7 by axis.", "VASP then ran DD-RSH-CAM on five of the defect's structures and on the perfect cell, with the atoms held. Those are the states that were stable in r²SCAN or might become so, with any other spin that lay lowest in PBEsol but that neither of the two could hold, and the hybrid hasn't tested any other charge. The valence-band top is the perfect cell's highest level, moved by r²SCAN's step from its k-point to the true top, and the gap of 7.1 eV is DD-RSH-CAM's by our DFT code. These values leave out spin–orbit coupling, which narrows the ground state's gap by 0.09 eV. DD-RSH-CAM's share of exact exchange falls from 100% at short range to 35% at long range, which is the inverse of the crystal's electronic permittivity, and is half way between at 0.4 Å. Where a band edge is made of d levels whose shell isn't full, DD-RSH-CAM's gap can be far too wide: by 1 to 3 eV in the monoxides from MnO to NiO (Liu et al., 2020, J. Phys.: Condens. Matter 32, 015502). In our tests it is 0.7 eV too wide in TiO₂, whose shell is empty, and in LiCoO₂, whose cobalt has no moment, it is 6.5 eV where HSE06 gives 4.2.", "Where Au has a partly filled d or f shell, its levels are less sure, since its structures and spins come from semilocal functionals, and a hybrid too can misplace such a shell.", "Each charge's spin was chosen at a k-point that splits degenerate levels, and in PBEsol unless another came close there, so a higher one may be the true one. Only its likeliest places were calculated, so a lower one may have been missed. Only the nearest neighbours are listed, so longer bonds may be left out.", "The remaining notes are on the crystal's structure and ground state.", "In our tests on compounds of Rh, Ir, Pd, Pt or Au with oxygen or a halogen, the gap in r²SCAN was typically 30 to 50% narrower than HSE06's, which may itself be too wide."], "caution": "Some of these results are doubtful; see the notes after them.", "structure": {"cell": {"a": 5.517, "b": 5.509, "c": 10.777, "beta": 109.73}, "sites": [["Zn", "2a", 0, 0, 0], ["Au", "4e", 0.3673, 0.2057, 0.3367], ["F", "4e", 0.0674, 0.1004, 0.1914], ["F", "4e", 0.1657, 0.2052, 0.4561], ["F", "4e", 0.329, 0.6902, 0.5199], ["F", "4e", 0.4357, 0.7006, 0.2783]], "relaxed_in": "r²SCAN", "starting_structure": "a measured one from the Crystallography Open Database"}, "values": {"host_band_gap_eV": 7.12, "stable_charges": [2, 1, -1], "transition_levels": [{"charges": "+2/+1", "above_valence_band_eV": 2.79, "below_conduction_band_eV": 4.33}, {"charges": "+1/-1", "above_valence_band_eV": 5.17, "below_conduction_band_eV": 1.95}]}, "ground_state": {"method": "r²SCAN", "program": "our DFT code", "energy_above_hull_meV_per_atom": 0, "magnetic_order": "none"}, "notes_on_the_results": {"notes": ["As the Fermi level rises through the gap, the defect's charge goes from +2 to +1, then −1. (+2/+1) lies 2.79 eV above the valence-band top and 4.33 eV below the conduction-band bottom. (+1/−1) lies 5.17 eV above the valence-band top and 1.95 eV below the conduction-band bottom. It takes more than one electron at once (negative U), and there the charge 0 lies 0.33 eV higher.", "Counting from the valence-band top, the study from r²SCAN's energies, in HSE06's gap of 3.9 eV, has (+2/+1) at 0.77 eV; (+1/0) at 2.72 eV; (0/−1) at 3.20 eV. That puts (+2/+1) 3.15 eV, (+1/0) 1.19 eV and (0/−1) 0.72 eV below HSE06's conduction-band bottom.", "At a charge of +2, with one unpaired electron and 74% of the atoms' spin on one Au, it has 5 F at 2.09 to 2.50 Å, and one Zn atom has moved 0.8 Å away from it. At a charge of +1, it has 6 F at 2.30 to 2.72 Å and 1 Au at 2.78 Å. At a charge of −1, with two unpaired electrons and 67% of the atoms' spin on two Au, it has 7 F at 2.36 to 2.86 Å and 1 Au at 2.69 Å.", "At a charge of 0, DD-RSH-CAM leaves a force of 2.9 eV/Å, net of any in the perfect cell, on an atom of a localised state that misses being stable by 0.33 eV, so that state might gain up to some tenths of an eV by relaxing.", "The remaining notes are on the crystal's structure and ground state.", "Learned potentials relaxed some other structures of this formula and put them higher, and DFT didn't calculate them, so one may still be lower."], "on_the_method": {"known_error": "This sort of defect wasn't checked systematically, but donors' levels deeper than 0.1 eV were 0.4 eV from measured ones on average, and anion vacancies' 0.2 eV."}}, "run_times": {"this_property": ["Our DFT code, r²SCAN DFPT permittivity and Born charges with their ground state (22 atoms, 48 k-points, further k-points of its own for the field's response): 40 s on 16 vCPUs (AMD EPYC).", "Our DFT code, RPA@r²SCAN dielectric matrix at one q-point with its ground state (22 atoms, 2 k-points, 1,286 empty bands, 150 eV screening cutoff): 33 s on 16 vCPUs (AMD EPYC).", "Our DFT code, DD-RSH-CAM single point (22 atoms, 32 k-points): 1.8 min on 16 vCPUs (AMD EPYC).", "Our DFT code, DD-RSH-CAM's screened stand-in single point with band energies (22 atoms, 32 k-points, bands at 1 k-point): 2.1 min on 16 vCPUs (AMD EPYC).", "Our DFT code, r²SCAN single point (22 atoms, 36 k-points): 16 s on 4 vCPUs (AMD EPYC).", "Our DFT code, HSE06 single point with band energies (22 atoms, 32 k-points, bands at 1 k-point): 2.0 min on 16 vCPUs (AMD EPYC).", "Our DFT code, r²SCAN single point with band energies (22 atoms, 72 k-points, bands at 4 k-points): 27 s on 4 vCPUs (AMD EPYC).", "Our DFT code, r²SCAN DFPT Γ-point phonons, permittivity and Born charges with their ground state (22 atoms, 48 k-points, further k-points of its own for the field's response): 1.8 min on 16 vCPUs (AMD EPYC).", "pydefect, finite-size charge corrections, 21 runs: 2 to 5 s each on 4 vCPUs, summing to 56 s.", "Its runs, timed or not, include those on the perfect crystal, and the semilocal search for the defect's structures."]}}